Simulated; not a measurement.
{"formula": "CsTl2SF", "space_group": "P2_1/m", "property": "orbital make-up of the electronic states", "method": {"name": "r²SCAN+rVV10, with Löwdin's projections of the states", "program": "our DFT code", "known_error": "In our tests on 61 crystals, our DFT code and VASP agreed within 0.05 eV on a centre and 1 point on a share nine times in ten, but another choice of orbitals often changes a share by 10 to 60% of itself, and typically moves a centre by 0.1 eV, or by 0.3 for an early metal's d and 0.7 for a metal's p."}, "notes": ["Our DFT code projects the states on free atoms' orbitals, made orthogonal by Löwdin's method, and our own script averages over energy, so counts and shares are approximate.", "A shell's centre is the mean energy of the middle 80% of its filled states, over all its element's atoms, and its marks are the means around their 10% and 90% points. Its count includes its share of the bonds, so a formally empty shell has one too.", "What a shell has below the lowest energy that is counted, as in the 2s bands of N, O and F, is left out, so its count can be short.", "Energies are from the valence-band top, and states are counted down to −12 eV, or −17 for Cs 5p and Tl 6s. A shell may have gaps between its marks, so its centre is a mean and needn't be a level. Weight in a distant band can pull a mark far out, and the centre too.", "The shares of the highest filled and the lowest empty state are means over any states that are degenerate with them. Those within 0.3 eV can differ, since a flatter band nearby can outweigh that state.", "The rest of the states lies in shells that aren't named, such as most elements' outer s, or in no orbital, as between the atoms. Most metals' empty p shells aren't projected on, so their neighbours' counts and shares take in part of that weight.", "The empty d shell of Cs isn't projected on, so the other atoms' shares take in part of that weight.", "These states are calculated without spin–orbit coupling, which would split Cs 5p and Tl 6p.", "The remaining notes are on the crystal's structure and ground state.", "Without spin–orbit coupling, the gap in r²SCAN+rVV10 of a halide of Tl or Pb is typically about 10% too narrow.", "With spin–orbit coupling a gap in r²SCAN+rVV10 is usually too narrow, so it needn't be nearer the real one than the gap without."], "caution": "The crystal's structure or ground state is in some doubt; see the notes after the results.", "values": {"filled_shells": {"Cs 5p": {"electrons_per_atom": 5.9, "centre_eV": -8.21, "lower_mark_eV": -8.5, "upper_mark_eV": -7.2}, "Tl 6s": {"electrons_per_atom": 1.7, "centre_eV": -4.7, "lower_mark_eV": -6.6, "upper_mark_eV": -1.1}, "Tl 6p": {"electrons_per_atom": 1.0, "centre_eV": -2.69, "lower_mark_eV": -7.5, "upper_mark_eV": -0.8}, "S 3p": {"electrons_per_atom": 4.7, "centre_eV": -1.98, "lower_mark_eV": -5.3, "upper_mark_eV": -0.7}, "F 2p": {"electrons_per_atom": 5.7, "centre_eV": -3.73, "lower_mark_eV": -5.6, "upper_mark_eV": -3.2}}, "shares_within_0.3_eV_of_the_valence_band_top_percent": {"S 3p": 53, "Tl 6s": 25, "Tl 6p": 18, "F 2p": 1, "the rest": 3}, "shares_within_0.3_eV_of_the_conduction_band_bottom_percent": {"Tl 6p": 79, "S 3p": 3, "F 2p": 2, "Tl 6s": 2, "the rest": 14}, "shares_of_the_highest_filled_state_percent": {"S 3p": 46, "Tl 6s": 36, "Tl 6p": 14, "F 2p": 1, "the rest": 2}, "shares_of_the_lowest_empty_state_percent": {"Tl 6p": 80, "S 3p": 4, "F 2p": 2, "the rest": 14}}, "structure": {"cell": {"a": 8.064, "b": 4.101, "c": 9.296, "beta": 101.24}, "sites": [["Cs", "2e", 0.0383, 0.25, 0.3069], ["Tl", "2e", 0.5446, 0.25, 0.3481], ["Tl", "2e", 0.6942, 0.25, 0.9545], ["S", "2e", 0.3361, 0.25, 0.8357], ["F", "2e", 0.8091, 0.25, 0.5044]], "relaxed_in": "r²SCAN+rVV10", "starting_structure": "a calculated one from the Alexandria database"}, "ground_state": {"method": "r²SCAN+rVV10", "program": "our DFT code", "energy_above_hull_meV_per_atom": 58, "magnetic_order": "none"}, "notes_on_the_results": {"notes": ["The highest energy at which Cs 5p holds most of the states is −7.73 eV, and the next band begins 1.00 eV above that.", "The remaining notes are on the crystal's structure and ground state.", "The crystal's strongest bonds, judged by their lengths, formed layers before its relaxation, and now form a three-dimensional network."]}, "run_times": {"this_property": ["Our DFT code, r²SCAN+rVV10 single point with density of states (10 atoms, 72 k-points, 588-point k-mesh for the density of states): 36 s on 16 vCPUs (Intel Xeon)."]}}